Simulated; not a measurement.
{"formula": "Mg2Ni2PtZn5", "space_group": "P4/mbm", "property": "Bader charges", "method": {"name": "r²SCAN, with Bader's analysis of the density", "program": "our DFT code", "known_error": "In our tests on over 100 crystals, our DFT code's and VASP's mean charges of an element differed by 0.01 e in the median, and by about 0.3 e at most, in perchlorates, where our DFT code's match a calculation with all the electrons."}, "notes": ["Sites are numbered by element in the order of the structure's list, and are given only where an element's atoms differ by 0.05 e or more.", "A Bader charge is not an oxidation state: in a salt it's usually smaller, and in an alloy it also counts how the atoms share the space.", "Our own script averages the atoms' charges, and gives any maximum of the density on a bond between two like atoms of a non-metal or metalloid to those atoms.", "Electrons between the atoms, as in an electride, count as an atom's unless the density has a maximum there.", "The values leave out spin–orbit coupling."], "structure": {"cell": {"a": 8.648, "c": 3.814}, "sites": [["Mg", "4g", 0.1765, 0.6765, 0], ["Ni", "4g", 0.3833, 0.8833, 0], ["Pt", "2a", 0, 0, 0], ["Zn", "2c", 0, 0.5, 0.5], ["Zn", "8j", 0.0702, 0.204, 0.5]], "relaxed_in": "r²SCAN", "starting_structure": "a calculated one from the Alexandria database"}, "values": {"mean_charges_e": {"Mg": 1.59, "Ni": -0.87, "Pt": -1.15, "Zn": -0.06}, "charges_of_unlike_sites_e": {"Zn1": -0.23, "Zn2": -0.02}, "mean_basin_volumes_Å3": {"Mg": 5.9, "Ni": 16.2, "Pt": 23.3, "Zn": 15.0}}, "ground_state": {"method": "r²SCAN", "program": "our DFT code", "energy_above_hull_meV_per_atom": 87, "magnetic_order": "none"}, "run_times": {"this_property": ["Our DFT code, r²SCAN single point with Bader charges (20 atoms, 288 k-points): 45 s on 16 vCPUs (Intel Xeon)."]}}